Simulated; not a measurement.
{"reaction": "[Cu(C₃H₄N₂)(H₂O)₃]⁺ + C₃H₄N₂ ⇌ [Cu(C₃H₄N₂)₂]⁺ + 3 H₂O", "what": "Binding of C₃H₄N₂, to give Cu(I) with 2 × pyrazole, at a net charge of +1", "ligand": {"name": "pyrazole", "as_a_neutral_molecule": "C₃H₄N₂", "SMILES_without_its_movable_protons,_and_with_its_donors_numbered": "c1cc[n-:1][n:2]1"}, "about": "An equilibrium in water at 25 °C and infinite dilution, of the sort that decides what wet etches, cleans and polishes dissolve and keep in solution. A complex here has one central atom, and is given in its lowest form found, with whatever number of bound waters that has. Ions and ligands are crossed to fill series, so many of these species would really precipitate, polymerise or react further, or form too slowly to be seen, and none of that is considered.", "series": ["Binding of C₃H₄N₂, to give M(I) with 2 × pyrazole, at a net charge of +1", "Binding of L, with a charge of 0, to give Cu(I) with 2 × L, at a net charge of +1", "Binding of C₃H₄N₂, to give Cu(I) with n × pyrazole, at a net charge of +1"], "method": {"solvent": "There are two models of the water, both inside a continuum. The fuller one gives each solute 12 explicit outer waters, beyond any that are bound to its centre. The other has no outer waters. The continuum has no hydrogen bonds, and hydrates small or highly charged ions too weakly, so without outer waters a reaction that neutralises charge is often too favourable by many powers of ten.", "structures": "The learned potential OrbMol-v2, with a cheap continuum and corrections from DFT, searched the number of bound waters, the donors, the protons' places, the shape and the conformation. The lowest forms were then relaxed in B3LYP-D4 by PySCF, in C-PCM water with SMD's radii, with def2-SVP on H to F, def2-TZVP on heavier atoms (less the main groups' f functions), and diffuse functions on N, chalcogens and halogens. They were ranked by their free energy in ωB97M-V, the main method, less 8 kJ/mol for each bound water, which is our estimate of its gain from outer waters. The lowest was given outer waters, as were any close second and any likely form with one or two more bound waters, which may last only among outer ones. The lowest of those was then taken, by that method and the potential's vibrations, or by DFT's own where those were in doubt. It's used in every method. The model with no outer waters uses the form from which that cluster was begun, which needn't be its own lowest. Except under its clusters, a species is described below as it is with no outer waters.", "outer_waters": "The learned potential searched about 250 arrangements of the outer waters on that form, and B3LYP-D4 relaxed the whole of the likeliest cluster in which the solute keeps its protons and ligands. Its vibrations are from one-sided differences of DFT's forces, less the potential's estimate of their anharmonic error. A solute X has the chemical potential of X(H₂O)₁₂, less that of (H₂O)₁₂ at a twelfth of the liquid's concentration. One minimum so stands for the liquid's many arrangements. Bound waters may come off as it relaxes, which leaves more than 12 outer ones, and those further ones are subtracted at water's own chemical potential. The solute's conformation isn't searched again among the waters, so it may keep an inner hydrogen bond that they would really open. A free ligand, or an ion with only water's ligands, usually has the mean of two or three independent searches. Any CCSD(T) value with outer waters is ωB97M-V's, plus what CCSD(T) changes in the reaction without them, in which each proton is for this counted as H₃O⁺ less H₂O. There is none if a species has another form among the waters.", "free_energies": "All methods share the terms for nuclear motion: a rigid rotor with B3LYP-D4's unscaled harmonic vibrations, from differences of its forces, with Grimme's free-rotor entropy for modes under about 100 cm⁻¹. Small imaginary wavenumbers, which waters' nearly free turns often give, count as real. The terms include the spin's multiplicity and the symmetry number, which for a complex and its clusters is that of its donors on the nearest ideal polyhedron, halved if it's chiral and its ligand isn't. A linear complex has the whole molecule's, if that is larger. Other forms, conformers and orbital degeneracy aren't counted. Solutes are at 1 mol/L, and water is the pure liquid.", "energies": "Final energies are single points by PySCF, in the def2-TZVPD basis with density fitting, in SMD's continuum of water at 25 °C, with SMD18's radii for Br and I and at least 2 Å for each metal. Elements past Kr have def2's scalar-relativistic core potentials, and there is no other relativity, no spin–orbit coupling and no counterpoise correction. The second continuum is C-PCM, with 1.2 times the van der Waals radii (1.32 Å for H, and at least 2.4 Å for metals) and no surface tensions. The values in a vacuum are on the same structures. There most ions with two or more negative charges don't bind their last electrons, which only the basis holds in. CCSD(T) is a composite estimate of its basis limit in a vacuum, with ωB97M-V's solvation energy added: Hartree–Fock in quadruple zeta, MP2's correlation extrapolated from triple and quadruple zeta (both by PySCF), and Psi4's DLPNO-CCSD(T) less its local MP2 in triple zeta, with its normal cut-offs, but for a tight one on pairs and looser ones on triples. The bases are jun-cc-pV(n+d)Z for H, B to F and Al to Cl, cc-pwCVnZ for the d block, and aug-cc-pwCVnZ less its highest diffuse shell for the heavier p block, with core potentials from Cu on. The d block's outer cores and the heavier p block's d shells are correlated, and other cores are frozen. On 14 small reactions of ours, the local approximation was 0.014 eV (0.6% of their mean size) from canonical CCSD(T) on average, and at most 0.04 eV (3%), and bound every complex a little too weakly.", "water": "With outer waters, a water molecule's chemical potential is the step from (H₂O)₁₂ to (H₂O)₁₃, by the means of about 16 searches of each. Without them, it's that of one molecule in the continuum, at 55.34 mol/L.", "properties": "Charges, spins and Wiberg's bond orders are of ωB97M-V's orbitals in SMD, in intrinsic atomic orbitals that are built on the free atoms' Hartree–Fock orbitals. The frontier levels are that calculation's too, where the lowest empty one is often a diffuse state, and the dipole is about the centre of mass.", "tests": "Of 464 species that were searched again with twice the starts, 13 came out over 14 kJ/mol lower with outer waters, which is 2.5 powers of ten in a constant, and 13 as much higher. The largest fall was 25 kJ/mol. Of 925 searches of outer waters on ions that had several, 1 ended over 25 kJ/mol above their middle one, or the lower of two. Such a stray is left out, but wouldn't be noticed in a complex with a ligand, which nearly always has only one. In 189 reactions with no outer waters, ωB97M-V/def2-QZVPPD was 2.9 kJ/mol from the main method on average (4.2% of their free energies' mean size). In 189 reactions with no outer waters, ωB97M-V by Psi4 was 0.9 kJ/mol from the main method on average (1.3% of their free energies' mean size).", "runs": "The runs below include those on rival forms, whose warnings needn't apply to the forms that are used."}, "results": [{"model": "with 12 outer waters", "equation": "[Cu(C₃H₄N₂)(H₂O)₃]⁺ + C₃H₄N₂ ⇌ [Cu(C₃H₄N₂)₂]⁺ + 3 H₂O", "known_error": "Against 553 binding constants that were measured, or follow from measured constants, ωB97M-V's values with 12 outer waters were 2.5 powers of ten off on average (50% of their mean size), with a mean error of +1.8. The other methods' average misses were: PBE0-D3(BJ) 3.3, r²SCAN-D4 2.9, CCSD(T) 2.5 (on 131). Between like-charged cases that differ only in the ion or the ligand, the 2741 changes were off by 67% of their measured mean size, and 92% of the 1754 of a power of ten or more had the right sign. Within one oxidation state, the 2708 changes were off by 67% of their measured mean size, and 92% of the 1736 of a power of ten or more had the right sign. The check of ωB97M-V, whose marks were 2 powers of ten, 50% and 85%, was missed. For the 270 with a ligand that we class, like this one, as binding by one donor, the mean error was +0.3, with a standard deviation of 1.9. For the 8 with this case's charges, the mean error was +0.3, with a standard deviation of 1.5. For the 5 with this ion, the mean error was −1.1, with a standard deviation of 1.3. Too few have this ligand to give an error for those.", "scatter": "Independent searches of one solute's outer waters scatter by about 6 kJ/mol, which here is a standard deviation of about 1.5 in the value.", "log₁₀ K of binding": {"ωB97M-V": 1.0, "PBE0-D3(BJ)": 2.0, "r²SCAN-D4": 1.7, "CCSD(T)": 4.2}, "agreement": "The 4 methods agree in sign, and span 3.2, or 320% of ωB97M-V's value. They share the structures and the model of the water, whose errors aren't in that spread."}, {"model": "with no outer waters", "equation": "[Cu(C₃H₄N₂)(H₂O)₃]⁺ + C₃H₄N₂ ⇌ [Cu(C₃H₄N₂)₂]⁺ + 3 H₂O", "known_error": "Against 553 binding constants that were measured, or follow from measured constants, ωB97M-V's values with no outer waters were 9.3 powers of ten off on average (185% of their mean size), with a mean error of +9.3. The other methods' average misses were: PBE0-D3(BJ) 10.0, r²SCAN-D4 10.1, LC-ωPBE-D3(BJ) 10.4, CCSD(T) 9.1 (on 188). Between like-charged cases that differ only in the ion or the ligand, the 2741 changes were off by 121% of their measured mean size, and 93% of the 1754 of a power of ten or more had the right sign. Within one oxidation state, the 2708 changes were off by 120% of their measured mean size, and 93% of the 1736 of a power of ten or more had the right sign. The check of ωB97M-V, whose marks were 2 powers of ten, 50% and 85%, was missed. For the 270 with a ligand that we class, like this one, as binding by one donor, the mean error was +6.9, with a standard deviation of 5.1. For the 8 with this case's charges, the mean error was +3.2, with a standard deviation of 1.3. For the 5 with this ion, the mean error was +1.9, with a standard deviation of 2.8. Too few have this ligand to give an error for those.", "log₁₀ K of binding": {"ωB97M-V": 6.0, "PBE0-D3(BJ)": 7.4, "r²SCAN-D4": 6.2, "LC-ωPBE-D3(BJ)": 8.5, "CCSD(T)": 9.1}, "agreement": "The 5 methods agree in sign, and span 3.1, or 52% of ωB97M-V's value. They share the structures and the model of the water, whose errors aren't in that spread.", "in_another_continuum": {"ωB97M-V in C-PCM": 4.4}}], "free_energy's_parts_kJ_per_mol": {"ωB97M-V energy in a vacuum": 13.1, "ωB97M-V SMD solvation": -23.4, "B3LYP-D4 nuclear motion, with spin and symmetry": -24.0, "total with no outer waters": -34.3, "ωB97M-V change to the model with outer waters": 28.4, "total with 12 outer waters": -5.9}, "species": [{"species": "[Cu(C₃H₄N₂)(H₂O)₃]⁺", "spin": "singlet", "coordination_number": 4, "shape": "irregular, and nearest to seesaw", "opposite_each_other": ["H₂O and ring N of C₃H₄N₂"], "bonds_to_the_centre": [{"donor": "ring N of C₃H₄N₂", "B3LYP-D4_lengths_Å": [1.929], "ωB97M-V_bond_orders": [0.26]}, {"donor": "H₂O", "B3LYP-D4_lengths_Å": [2.018, 2.301, 2.532], "ωB97M-V_bond_orders": [0.15, 0.06, 0.04]}], "ωB97M-V_charges_e": {"Cu": 0.72, "C₃H₄N₂": 0.1, "H₂O, on average": 0.06}, "the_ligands'_movable_protons_are_on": {"ring N": 1}, "most_positive_proton": {"on": "O", "ωB97M-V_charge_e": 0.437, "B3LYP-D4_bond_length_Å": 0.971}, "ωB97M-V_levels_eV": {"highest filled": -8.562, "lowest empty": 0.515}, "ωB97M-V_dipole_D": 6.27, "ωB97M-V_SMD_solvation_energy_kJ_per_mol": -252.0, "CCSD_T1_diagnostic": 0.0152, "B3LYP-D4_zero_point_energy_kJ_per_mol": 377.0, "symmetry_number": 1, "searched": {"relaxations by the learned potential": 528, "constitutions ranked by DFT": 26, "forms that DFT began to relax": 10}, "other_forms": [{"form": "[Cu(C₃H₄N₂)(H₂O)₂]⁺", "spin": "singlet", "shape": "T-shaped", "donors": {"ring N of C₃H₄N₂": 1, "H₂O": 2}, "the_ligands'_movable_protons_are_on": {"ring N": 1}, "free_energy_above_it_with_no_outer_waters_kJ_per_mol": {"ωB97M-V": -8.2, "PBE0-D3(BJ)": -8.8, "r²SCAN-D4": -5.3, "LC-ωPBE-D3(BJ)": -12.0}}, {"form": "[Cu(C₃H₄N₂)(H₂O)]⁺", "spin": "singlet", "shape": "linear", "donors": {"ring N of C₃H₄N₂": 1, "H₂O": 1}, "the_ligands'_movable_protons_are_on": {"ring N": 1}, "free_energy_above_it_with_no_outer_waters_kJ_per_mol": {"ωB97M-V": -8.9, "PBE0-D3(BJ)": -10.7, "r²SCAN-D4": -1.5, "LC-ωPBE-D3(BJ)": -14.8}}], "forms_compared_with_outer_waters": {"about": "Each is from its own search, and as DFT left it. Their free energies are by ωB97M-V and the learned potential's vibrations, and are unsure by about 10 kJ/mol. ", "forms": [{"form": "[Cu(C₃H₄N₂)(H₂O)₃]⁺", "spin": "singlet", "shape": "tetrahedral", "donors": {"ring N of C₃H₄N₂": 1, "H₂O": 3}, "the_ligands'_movable_protons_are_on": {"ring N": 1}, "free_energy_kJ_per_mol": 0}, {"form": "[Cu(C₃H₄N₂)(H₂O)₂]⁺", "spin": "singlet", "shape": "trigonal planar", "donors": {"ring N of C₃H₄N₂": 1, "H₂O": 2}, "the_ligands'_movable_protons_are_on": {"ring N": 1}, "free_energy_kJ_per_mol": 14}]}, "its_clusters_with_outer_waters": [{"hydrogen_bonds_given_to_the_outer_waters": 7, "hydrogen_bonds_taken_from_them": 3, "ωB97M-V_charge_on_them_e": 0.3, "B3LYP-D4_bonds_to_the_centre_Å": {"ring N of C₃H₄N₂": [1.969], "H₂O": [2.138, 2.175, 2.256]}, "ωB97M-V_chemical_potential_less_that_with_no_outer_waters_kJ_per_mol": -9.2}]}, {"species": "C₃H₄N₂", "spin": "singlet", "the_ligands'_movable_protons_are_on": {"ring N": 1}, "most_positive_proton": {"on": "N", "ωB97M-V_charge_e": 0.366, "B3LYP-D4_bond_length_Å": 1.018}, "ωB97M-V_most_negative_donor's_charge_e": -0.34, "ωB97M-V_levels_eV": {"highest filled": -9.419, "lowest empty": 1.356}, "ωB97M-V_dipole_D": 3.29, "ωB97M-V_SMD_solvation_energy_kJ_per_mol": -28.4, "CCSD_T1_diagnostic": 0.012, "B3LYP-D4_zero_point_energy_kJ_per_mol": 186.8, "symmetry_number": 1, "searched": {"relaxations by the learned potential": 132, "constitutions ranked by DFT": 1, "forms that DFT began to relax": 1}, "its_clusters_with_outer_waters": [{"hydrogen_bonds_given_to_the_outer_waters": 1, "hydrogen_bonds_taken_from_them": 2, "ωB97M-V_charge_on_them_e": -0.06, "ωB97M-V_chemical_potential_less_that_with_no_outer_waters_kJ_per_mol": 16.0}, {"hydrogen_bonds_given_to_the_outer_waters": 1, "hydrogen_bonds_taken_from_them": 2, "ωB97M-V_charge_on_them_e": -0.07, "ωB97M-V_chemical_potential_less_that_with_no_outer_waters_kJ_per_mol": 16.1}, {"hydrogen_bonds_given_to_the_outer_waters": 1, "hydrogen_bonds_taken_from_them": 2, "ωB97M-V_charge_on_them_e": -0.06, "ωB97M-V_chemical_potential_less_that_with_no_outer_waters_kJ_per_mol": 13.5}]}, {"species": "[Cu(C₃H₄N₂)₂]⁺", "spin": "singlet", "coordination_number": 2, "shape": "linear", "bonds_to_the_centre": [{"donor": "ring N of C₃H₄N₂", "B3LYP-D4_lengths_Å": [1.89, 1.89], "ωB97M-V_bond_orders": [0.28, 0.28]}], "ωB97M-V_charges_e": {"Cu": 0.69, "C₃H₄N₂, on average": 0.15}, "the_ligands'_movable_protons_are_on": {"ring N": 2}, "most_positive_proton": {"on": "N", "ωB97M-V_charge_e": 0.379, "B3LYP-D4_bond_length_Å": 1.019}, "ωB97M-V_levels_eV": {"highest filled": -9.464, "lowest empty": 0.803}, "ωB97M-V_dipole_D": 3.97, "ωB97M-V_SMD_solvation_energy_kJ_per_mol": -211.4, "CCSD_T1_diagnostic": 0.0165, "B3LYP-D4_zero_point_energy_kJ_per_mol": 384.8, "symmetry_number": 2, "searched": {"relaxations by the learned potential": 440, "constitutions ranked by DFT": 15, "forms that DFT began to relax": 11}, "other_forms": [{"form": "[Cu(C₃H₄N₂)₂(H₂O)]⁺", "spin": "singlet", "shape": "T-shaped", "donors": {"ring N of C₃H₄N₂": 2, "H₂O": 1}, "the_ligands'_movable_protons_are_on": {"ring N": 2}, "free_energy_above_it_with_no_outer_waters_kJ_per_mol": {"ωB97M-V": 9.3, "PBE0-D3(BJ)": 11.2, "r²SCAN-D4": 5.2, "LC-ωPBE-D3(BJ)": 11.8}}], "B3LYP-D4_harmonic_wavenumbers_cm⁻¹": "9i 39 41 114 157 198 210 243 366 572 576 625 626 676 680 780 782 892 894 920 920 937 938 965 966 1053 1054 1076 1078 1142 1144 1202 1203 1291 1293 1389 1392 1444 1444 1520 1521 1565 1566 3262 3262 3271 3271 3283 3284 3598 3600", "B3LYP-D4_atoms_Å": "Cu 0.000 0.000 0.000; C -0.171 2.123 3.444; C -1.213 2.766 2.785; C -1.293 2.136 1.532; N -0.362 1.173 1.436; N 0.307 1.183 2.607; H 0.260 2.262 4.433; H -1.829 3.579 3.160; H -1.970 2.326 0.701; C 1.451 -2.502 -2.835; C 0.136 -2.463 -3.286; C -0.530 -1.614 -2.388; N 0.324 -1.165 -1.453; N 1.520 -1.716 -1.744; H 2.332 -3.022 -3.206; H -0.282 -2.979 -4.146; H -1.573 -1.305 -2.367; H 1.072 0.530 2.771; H 2.335 -1.518 -1.166", "forms_compared_with_outer_waters": {"about": "Each is from its own search, and as DFT left it. Their free energies are by ωB97M-V and the learned potential's vibrations, and are unsure by about 10 kJ/mol. ", "forms": [{"form": "[Cu(C₃H₄N₂)₂]⁺", "spin": "singlet", "shape": "linear", "donors": {"ring N of C₃H₄N₂": 2}, "the_ligands'_movable_protons_are_on": {"ring N": 2}, "free_energy_kJ_per_mol": 0}, {"form": "[Cu(C₃H₄N₂)₂(H₂O)₂]⁺", "spin": "singlet", "shape": "seesaw", "donors": {"ring N of C₃H₄N₂": 2, "H₂O": 2}, "the_ligands'_movable_protons_are_on": {"ring N": 2}, "free_energy_kJ_per_mol": 3}, {"form": "[Cu(C₃H₄N₂)₂(H₂O)]⁺", "spin": "singlet", "shape": "trigonal planar", "donors": {"ring N of C₃H₄N₂": 2, "H₂O": 1}, "the_ligands'_movable_protons_are_on": {"ring N": 2}, "free_energy_kJ_per_mol": 7}]}, "its_clusters_with_outer_waters": [{"hydrogen_bonds_given_to_the_outer_waters": 2, "hydrogen_bonds_taken_from_them": 1, "ωB97M-V_charge_on_them_e": 0.13, "B3LYP-D4_bonds_to_the_centre_Å": {"ring N of C₃H₄N₂": [1.89, 1.894]}, "ωB97M-V_chemical_potential_less_that_with_no_outer_waters_kJ_per_mol": 7.3}], "the_first_cluster's_B3LYP-D4_atoms_Å": "Cu 0.000 0.000 0.000; C -0.064 1.634 3.696; C -0.612 2.721 3.016; C -0.617 2.334 1.668; N -0.102 1.096 1.541; N 0.219 0.688 2.786; H 0.146 1.475 4.751; H -0.961 3.658 3.440; H -0.960 2.876 0.789; C 0.488 -2.725 -2.944; C -0.323 -1.845 -3.656; C -0.592 -0.800 -2.757; N 0.016 -1.035 -1.582; N 0.662 -2.211 -1.715; H 0.951 -3.670 -3.225; H -0.670 -1.946 -4.681; H -1.190 0.098 -2.895; H 0.706 -0.224 2.927; H 1.253 -2.555 -0.933; O 3.772 -0.442 -0.511; H 3.504 0.409 -0.097; H 3.582 -0.361 -1.474; O 3.918 4.190 1.628; H 3.528 4.199 2.540; H 3.517 4.944 1.170; O 3.199 -0.366 -3.219; H 3.648 0.329 -3.725; H 2.257 -0.239 -3.413; O 2.307 -2.514 0.477; H 2.854 -1.755 0.147; H 2.962 -3.183 0.775; O 4.242 1.809 5.070; H 3.846 1.385 5.846; H 4.186 1.134 4.347; O 4.279 -4.009 1.745; H 4.687 -4.872 1.578; H 3.868 -4.063 2.645; O 2.855 3.977 4.132; H 1.932 3.702 4.013; H 3.311 3.181 4.508; O 2.984 1.746 0.958; H 2.017 1.808 0.992; H 3.321 2.668 1.116; O 2.998 -3.796 4.151; H 2.344 -4.486 4.339; H 2.471 -3.018 3.840; O 3.938 0.114 2.967; H 3.597 0.716 2.261; H 4.607 -0.454 2.511; O 1.800 -1.579 3.021; H 2.597 -0.991 3.087; H 1.860 -1.924 2.095; O 5.542 -1.518 1.395; H 5.178 -2.421 1.530; H 5.063 -1.183 0.607"}], "run_times": ["a search by a learned potential (OrbMol-v2, with a cheap continuum), with single points by B3LYP-D4 in C-PCM water in PySCF, 3 runs (3 to 19 atoms): 18 to 294 s each on 8 vCPUs (AMD EPYC).", "relaxation of the likeliest forms by B3LYP-D4 in C-PCM water, in PySCF, 4 runs (19 to 25 atoms): 163 to 596 s each on 8 vCPUs (AMD EPYC).", "a search by a learned potential (OrbMol-v2, with a cheap continuum), with single points and forces by B3LYP-D4 in C-PCM water in PySCF, 2 runs (19 to 22 atoms): 331 to 481 s each on 8 vCPUs (AMD EPYC).", "relaxation of the likeliest forms by B3LYP-D4 in C-PCM water, in PySCF, 2 runs (3 to 9 atoms): 17 to 26 s each on 4 vCPUs (AMD EPYC).", "vibrations by B3LYP-D4 in C-PCM water, in PySCF, 3 runs (3 to 13 atoms): 5 to 305 s each on 4 vCPUs (AMD EPYC, Intel Xeon).", "def2-TZVPD single points in PySCF, in four functionals in SMD water, and in ωB97M-V also in C-PCM and a vacuum, 10 runs (3 to 22 atoms): 11 to 889 s each on 4 vCPUs (AMD EPYC, Intel Xeon).", "vibrations by B3LYP-D4 in C-PCM water, in PySCF, 4 runs (16 to 22 atoms): 154 to 455 s each on 16 vCPUs (AMD EPYC).", "a search of outer waters by a learned potential (OrbMol-v2, with a cheap continuum), 8 runs (45 to 61 atoms): 779 to 1,605 s each on 32 vCPUs (AMD EPYC).", "relaxation with outer waters by B3LYP-D4 in C-PCM water, in PySCF, 8 runs (45 to 61 atoms): 387 to 1,465 s each on 16 vCPUs (AMD EPYC, Intel Xeon).", "def2-TZVPD single points in PySCF, in three functionals in SMD water, 4 runs (45 to 52 atoms): 629 to 1,141 s each on 16 vCPUs (AMD EPYC, Intel Xeon).", "def2-TZVPD single points in PySCF, in three functionals in SMD water, 4 runs (55 to 61 atoms): 775 to 1,505 s each on 32 vCPUs (AMD EPYC, Intel Xeon).", "vibrations with outer waters by B3LYP-D4 in C-PCM water, in PySCF, 7 runs (45 to 55 atoms): 1,292 to 2,603 s each on 32 vCPUs (AMD EPYC, Intel Xeon).", "a search by a learned potential (OrbMol-v2, with a cheap continuum), with single points and forces by B3LYP-D4 in C-PCM water in PySCF, 2 runs (25 atoms): 318 to 419 s each on 16 vCPUs (AMD EPYC, Intel Xeon).", "a search for forms with more bound waters by a learned potential (OrbMol-v2, with a cheap continuum), with single points by B3LYP-D4 in C-PCM water in PySCF (25 atoms): 66 s on 8 vCPUs (Intel Xeon)."]}